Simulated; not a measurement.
{"formula": "C12H12ClCuN5O6", "space_group": "P-1", "property": "band gap", "method": {"name": "HSE06, without phonons or spin–orbit coupling", "program": "dft", "known_error": "In our tests on nine magnetic oxides of copper, HSE06's gap was always wider than the measured one, by 1.4 eV on average."}, "notes": ["Excitations within a partly filled d shell can absorb light far below this gap.", "Coordinates of k are in the reciprocal axes of the conventional cell.", "The remaining notes are on the crystal's structure and ground state.", "r²SCAN+rVV10 can choose the wrong magnetic order, or give one to a crystal that really has none."], "values": {"band_gap_eV": 3.76, "gap_type": "indirect, but nearly direct", "valence_top_at": "zone-boundary point k = (0, 0, 0.5)", "conduction_bottom_at": "zone-boundary point k = (0, 0.5, −0.5)", "least_direct_gap_eV": 3.78, "least_direct_gap_at": "zone-boundary point k = (0, 0.5, −0.5)", "sizes_of_the_largest_moments_within_atomic_spheres_μB": {"Cu": 0.73}}, "structure": {"cell": {"a": 9.117, "b": 9.819, "c": 9.941, "alpha": 110.06, "beta": 109.04, "gamma": 105.08}, "sites": [["Cu", "2i", 0.2053, 0.2143, 0.1215], ["C", "2i", 0.0097, 0.4476, 0.8197], ["C", "2i", 0.0271, 0.4198, 0.1467], ["C", "2i", 0.1007, 0.7438, 0.9567], ["C", "2i", 0.1241, 0.7023, 0.2866], ["C", "2i", 0.2205, 0.7568, 0.6791], ["C", "2i", 0.2389, 0.6166, 0.6601], ["C", "2i", 0.2885, 0.714, 0.3569], ["C", "2i", 0.3128, 0.9651, 0.0979], ["C", "2i", 0.3149, 0.5754, 0.3174], ["C", "2i", 0.3656, 0.8993, 0.7589], ["C", "2i", 0.4023, 0.6225, 0.7195], ["C", "2i", 0.4754, 0.1046, 0.1874], ["O", "2i", 0.0319, 0.038, 0.3217], ["O", "2i", 0.1431, 0.2446, 0.5872], ["O", "2i", 0.2248, 0.2606, 0.9238], ["O", "2i", 0.2764, 0.2734, 0.4244], ["O", "2i", 0.2954, 0.09, 0.5271], ["O", "2i", 0.5025, 0.6755, 0.131], ["N", "2i", 0.0407, 0.8555, 0.9691], ["N", "2i", 0.1745, 0.9951, 0.058], ["N", "2i", 0.1885, 0.4311, 0.2132], ["N", "2i", 0.2725, 0.8074, 0.037], ["N", "2i", 0.4574, 0.2427, 0.2096], ["H", "2i", 0.1, 0.8084, 0.3159], ["H", "2i", 0.1396, 0.4606, 0.8764], ["H", "2i", 0.0954, 0.7574, 0.634], ["H", "2i", 0.1448, 0.1706, 0.819], ["H", "2i", 0.1307, 0.5027, 0.6024], ["H", "2i", 0.3335, 0.2957, 0.9179], ["H", "2i", 0.3963, 0.8283, 0.4416], ["H", "2i", 0.3565, 0.0118, 0.7792], ["H", "2i", 0.4414, 0.5811, 0.3735], ["H", "2i", 0.4206, 0.516, 0.7115], ["H", "2i", 0.416, 0.7121, 0.088], ["H", "2i", 0.4385, 0.2518, 0.7543], ["Cl", "2i", 0.1859, 0.1613, 0.4652]], "relaxed_in": "r²SCAN+rVV10", "starting_structure": "a measured one from the Crystallography Open Database"}, "ground_state": {"method": "r²SCAN+rVV10", "program": "dft", "energy_above_hull_meV_per_atom": 429, "band_gap_eV": 1.92, "magnetic_order": "antiferromagnetic"}, "run_times": {"this_property": ["HSE06 single point with band energies (74 atoms, 12 k-points, bands at 9 k-points, spin-polarised): 3.6 min on 32 vCPUs (Intel Xeon)."]}}